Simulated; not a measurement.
{"step": "CH* → C* + H*", "covered_by": "Si*, 18 in the cell, or 15.4 a nm²", "face": "CoSi(100)", "about": "Part of a network of reactions for the thermal atomic layer deposition of CoSi on itself. The slab was cut from the crystal at rev-vdW-DF2's lattice (a = 4.419 Å), and is 7.5 Å thick, with its lowest 50% of atoms held and Co and Si outermost. In rev-vdW-DF2 it had the lowest surface energy, by only 1 to 3%, of 29 endings of 6 low-index faces that aren't polar, each in its smallest cell, at chemical potentials midway between those of the film's equilibria with its two neighbouring solids. In rev-vdW-DF2's tests of this slab with Cl, CO and an adatom, a finer k-mesh than the energies' moved an energy of adsorption by up to 0.008 eV (0.5%), a wider cell (where the site was the same) by 0.005 eV (0.3%), and more held layers by 0.01 eV (0.7%), where the percentages are of those energies' mean size. The clean slab has no moment in rev-vdW-DF2, but r²SCAN+rVV10 has a magnetic state that is 20 meV an atom lower, which isn't used.", "method": "Plane-wave PAW DFT in our DFT code. rev-vdW-DF2 made the structures and vibrations, from starts that learned potentials proposed, and r²SCAN+rVV10, optB88-vdW and RPBE are single points on those structures. optB88-vdW is close kin to rev-vdW-DF2, so their agreement shows little. RPBE has no dispersion, so it binds large fragments too weakly, to the slab and to each other. A star marks what is adsorbed. Energies are electronic, with no zero-point energy unless they say so. PET-MAD ran with D3 dispersion. The slab is Co48Si48, with its lowest 48 atoms held, in a cell of 1.17 nm² by 25 Å, with a dipole correction. Its k-mesh is 2×2 shifted for structures and 3×3 for energies, which are extrapolated from a Gaussian smearing of 0.2 eV. Each energy had a search for lower electronic states. rev-vdW-DF2's also tested for a magnet, and the other methods have spin only where it found one. In a bond or a structure the slab's atoms are marked (s) and the layer's (l), and z is from the slab's highest atom under the layer alone. Atoms count as bonded within 1.22 times the sum of their covalent radii plus 0.1 Å, and hollows of different stacking aren't told apart. Wavenumbers are with the slab held still, so by the reduced mass the stretch of a bond to one of its atoms is too low, by up to about half where that atom is much the lighter. The layer is held still too, so the stretch of a heavy atom's bond to one of its light atoms can be several times too low. The layer serves as the surface. Its atoms stay near their places in the lowest arrangement found in which all touch the slab, and none of the slab's moves by over about 1.8 Å. Each energy is taken against that layer alone. Whatever the equation names is added to the whole layer. Whether such a layer would form, or last at a process's temperature, isn't tested here. Each reactant and product is at its lowest found, in a cell of its own with the whole layer.", "the_layer_alone_in_rev-vdW-DF2": {"copies_by_their_bonds": {"Si to 1 Co and 1 Si": 10, "Si to 1 Co and 2 Si": 2, "Si to 2 Co and 2 Si": 2, "Si to 2 Co and 3 Si": 2, "Si to 2 Co and 1 Si": 1, "Si to 1 Co": 1}, "contacts_of_bonding_length_between_copies": {"Si–Si": 27}}, "search": "The learned potential PET-MAD began 18 scans and 40 guesses with the bonds half made, and refined the lowest. DFT tried 3 of its lowest paths, and a lower one may exist. Moves between sites are taken to be faster than the step.", "known_errors": ["Against 15 barriers of small molecules on Ru, Rh, Ir and NiAl, derived from measurements (three are those of functionals that match molecular beams, one of them RPBE), the mean absolute error was 0.41 eV (46% of the mean size) in rev-vdW-DF2, 0.50 (55%) in r²SCAN+rVV10, 0.35 (39%) in optB88-vdW and 0.16 (18%) in RPBE. On average rev-vdW-DF2 put the 7 from the gas 0.56 eV (77%) too low, the 5 splittings on the surface 0.29 eV (31%) too low and the 3 recombinations 0.28 eV (22%) too high. In rev-vdW-DF2, 29 differences between them of over 0.2 eV (0.87 on average) were 58% off, and 86% had the right sign. So rev-vdW-DF2 missed our pass mark (0.2 eV and 25%, with differences under 50% off and 85% right in sign). RPBE met it. Trends between faces are barely tested. No measured case had a halogen, a precursor or a large ligand, or was on Mo or a silicide.", "That check is of clean faces. Among spectators only two values were checked, water's binding among O on Ru and CO's barrier to burning among O on Rh (with 0.44 of a layer, against the measured 0.5), and the mean absolute error was 0.18 eV (20% of the mean size) in rev-vdW-DF2, 0.33 (37%) in r²SCAN+rVV10, 0.18 (21%) in optB88-vdW and 0.27 (30%) in RPBE. These are too few for a pass.", "A lower arrangement may exist. A fragment that is no step's reactant has seldom had such a start.", "Of 161 random states and tops on covered faces, a search twice as long from another seed found one lower by over 0.1 eV for 29 (18%), by 1.12 eV at most, and only a higher one for 25. It found one for 1 of the 2 that had none.", "In 14 random cases with no spin in the narrower cells, VASP's r²SCAN+rVV10 gave the saddles' heights over their two ends within 0.008 eV of this program's on average (1.0% of their mean size), and 0.04 eV at worst."], "outcome": "The top is a saddle that was converged on DFT's forces, with a negative curvature along its mode. DFT relaxations from its two sides gave the structures before and after it. Those could stop at 0.05 eV/Å, so either may be a shelf and no true minimum.", "top_above_the_reactants_eV": {"covered": {"rev-vdW-DF2": 2.1, "r²SCAN+rVV10": 2.21, "optB88-vdW": 2.16, "RPBE": 2.12, "range": "0.11 eV, 5% of their mean size (0.11 eV without RPBE)"}, "clean": {"rev-vdW-DF2": 1.85, "r²SCAN+rVV10": 2.02, "optB88-vdW": 1.87, "RPBE": 1.9}}, "top_above_the_products_eV": {"covered": {"rev-vdW-DF2": 1.46, "r²SCAN+rVV10": 1.5, "optB88-vdW": 1.56, "RPBE": 1.35, "range": "0.21 eV, 14% of their mean size (0.10 eV without RPBE)"}, "clean": {"rev-vdW-DF2": 0.77, "r²SCAN+rVV10": 0.76, "optB88-vdW": 0.81, "RPBE": 0.64}}, "reaction_energy_eV": {"covered": {"rev-vdW-DF2": 0.64, "r²SCAN+rVV10": 0.72, "optB88-vdW": 0.59, "RPBE": 0.77, "range": "0.18 eV, 26% of their mean size (0.13 eV without RPBE)", "signs": "agree"}, "clean": {"rev-vdW-DF2": 1.08, "r²SCAN+rVV10": 1.25, "optB88-vdW": 1.06, "RPBE": 1.26}}, "rise_of_the_top_from_the_clean_face_eV": {"rev-vdW-DF2": -0.61, "r²SCAN+rVV10": -0.7, "optB88-vdW": -0.63, "RPBE": -0.74, "range": "0.13 eV, 19% of their mean size (0.09 eV without RPBE)", "signs": "agree"}, "rates": {"about": "By transition-state theory, at kT/h over the highest in free energy of the top and the two sides, with no tunnelling, diffusion or count of equivalent paths. Where two fragments meet, a constant is per site, and is to be multiplied by both coverages. The adsorbate's atoms vibrate harmonically on a rigid slab, with imaginary modes and those under 50 cm⁻¹ raised to that, which understates the entropy of what is loosely bound. They leave out the layer's own vibrations and the entropy of its arrangements.", "°C": [200, 300, 400], "forward": {"rev-vdW-DF2_zero_point_change_to_the_top_eV": -0.18, "rev-vdW-DF2_prefactor_over_the_top_at_300_°C_per_s": "1.1e+13", "log10_rate_constant_per_s": {"rev-vdW-DF2": [-7.5, -3.8, -1.2], "r²SCAN+rVV10": [-8.7, -4.8, -2.1], "optB88-vdW": [-8.1, -4.3, -1.7], "RPBE": [-7.7, -4.0, -1.4], "range": [1.2, 1.0, 0.9], "range_without_RPBE": [1.2, 1.0, 0.9]}}, "backward": {"rev-vdW-DF2_zero_point_change_to_the_top_eV": -0.1, "rev-vdW-DF2_prefactor_over_the_top_at_300_°C_per_s": "8.9e+12", "log10_rate_constant_per_s": {"rev-vdW-DF2": [-1.6, 1.0, 2.8], "r²SCAN+rVV10": [-2.0, 0.6, 2.5], "optB88-vdW": [-2.7, 0.1, 2.0], "RPBE": [-0.4, 2.0, 3.7], "range": [2.3, 1.9, 1.7], "range_without_RPBE": [1.1, 0.9, 0.8]}}}, "in_rev-vdW-DF2": {"apart": {"CH*": "C to 3 Si", "C*": "C to 4 Si", "H*": "H to 1 Si"}, "along_the_path": {"before": {"eV_against_the_top_on_the_structures_mesh": -2.1, "parting_C1–H2_Å": 1.1, "bonded": "C to 3 Si"}, "top": {"eV_against_the_top_on_the_structures_mesh": 0.0, "parting_C1–H2_Å": 1.79, "bonded": "C to 3 Si; H to 1 Si"}, "after": {"eV_against_the_top_on_the_structures_mesh": -1.04, "parting_C1–H2_Å": 4.69, "bonded": "C to 1 Co and 3 Si; H to 1 Si"}}, "at_the_top": {"bonds_to_the_slab_Å": {"C1–Si(l)": [1.85, 1.85, 1.93], "H2–Si(l)": [1.7]}, "bader_charge_e": -2.47, "bader_charges_e": {"C1": -2.19, "H2": -0.28}, "work_function_eV": {"the_layer_alone": 4.58, "with_it": 4.53}, "wavenumbers_cm-1": "891i 471 574 642 776 955", "structure_Å": "C1 0.00 0.00 2.50; H2 1.24 -1.03 3.28; Si(l) -1.46 -0.83 1.71; Si(l) -0.25 1.73 1.88; Si(l) 1.48 -0.41 1.34; Si(l) 2.30 -2.28 2.85"}}, "doubts": ["Some of these results are doubtful; see the notes after them."], "notes_on_the_results": {"doubts": ["C* moves distant atoms of the slab or the layer by up to 0.94 Å, so its energy may include a change of the face itself.", "C* on the clean face moves an atom of the slab by 0.83 Å, so it doesn't simply lie on the face as that was cut.", "H* moves an atom of the slab or the layer by 1.09 Å, so it doesn't simply lie on the face as that was cut."]}, "run_times": ["a search for a fragment's layers with the learned potential PET-MAD (120 atoms): 4,148 s on 16 vCPUs (AMD EPYC).", "anneals by molecular dynamics, and relaxations with a learned potential, and not DFT (114 atoms): 152 s on one shared H100.", "relaxations with a learned potential, and not DFT (114 atoms): 2 s on one shared H100.", "rev-vdW-DF2 relaxation of a slab in our DFT code, 5 runs (114 atoms): 94 to 315 s each on 16 vCPUs (AMD EPYC, Intel Xeon).", "rev-vdW-DF2 single point on a slab in our DFT code, with a search for lower electronic states, 4 runs (114 to 116 atoms): 40 to 974 s each on 16 vCPUs (AMD EPYC, Intel Xeon).", "a search for a fragment's poses with the learned potential PET-MAD (116 atoms): 237 s on 16 vCPUs (AMD EPYC).", "a search for a step's saddles with the learned potential PET-MAD (116 atoms): 1,593 s on 16 vCPUs (AMD EPYC).", "rev-vdW-DF2 search for a saddle and its ends in our DFT code, with the learned potential PET-MAD choosing the steps (116 atoms): 1,843 s on 16 vCPUs (Intel Xeon).", "r²SCAN+rVV10 single point on a slab in our DFT code, with a search for lower electronic states, 2 runs (114 to 116 atoms): 162 to 251 s each on 16 vCPUs (AMD EPYC, Intel Xeon).", "optB88-vdW single point on a slab in our DFT code, with a search for lower electronic states, 2 runs (114 to 116 atoms): 55 to 145 s each on 16 vCPUs (AMD EPYC, Intel Xeon).", "RPBE single point on a slab in our DFT code, with a search for lower electronic states, 2 runs (114 to 116 atoms): 53 to 122 s each on 16 vCPUs (Intel Xeon).", "rev-vdW-DF2 force constants of an adsorbate by finite differences in our DFT code (116 atoms): 214 s on 16 vCPUs (AMD EPYC)."]}